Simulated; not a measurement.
{"formula": "K2US3", "space_group": "C2/m", "property": "band gap", "method": {"name": "HSE06, without phonons or spin–orbit coupling", "program": "dft", "known_error": "We have no test on such magnets, and in our tests on four magnetic dioxides of actinides HSE06 missed the measured gap by 0.3 eV on average."}, "notes": ["HSE06 with spin–orbit coupling isn't set up here for magnets.", "Spin–orbit coupling, which is left out, splits a partly filled f shell, and may change this gap markedly.", "Coordinates of k are in the reciprocal axes of the conventional cell.", "The remaining notes are on the crystal's structure and ground state.", "A partly filled 5f shell has several states in r²SCAN, and a calculation can end in one that is up to 0.1 eV per atom above the lowest, with another gap and another ranking of the magnetic orders.", "The ground state's moments on uranium are the spins alone, without the orbital moments that spin–orbit coupling brings. The real moments on uranium, and their order, may be quite different, or they may vanish.", "r²SCAN puts the filled 5f levels of uranium too high and the empty ones too low, which can close a gap, and then makes its magnetic order unreliable.", "The ground state's two gaps alone don't show whether spin–orbit coupling has inverted the bands.", "r²SCAN+rVV10 can give a metal moments that are too large, or that the real one lacks, and can choose the wrong order."], "caution": "Some of these results are doubtful; see the notes after them.", "structure": {"cell": {"a": 7.228, "b": 12.497, "c": 7.642, "beta": 108.55}, "sites": [["K", "2a", 0, 0, 0], ["K", "2d", 0, 0.5, 0.5], ["K", "4g", 0, 0.3456, 0], ["U", "4h", 0, 0.1677, 0.5], ["S", "4i", 0.1982, 0, 0.7061], ["S", "8j", 0.2424, 0.1866, 0.2905]], "relaxed_in": "r²SCAN+rVV10", "starting_structure": "a calculated one, made by putting other elements into a structure from the Materials Project or the Crystallography Open Database and relaxing it with the learned potential PET-OMat"}, "values": {"band_gap_eV": 2.47, "gap_type": "direct", "valence_top_at": "zone-boundary point k = (0, 1, 0)", "conduction_bottom_at": "zone-boundary point k = (0, 1, 0)", "least_direct_gap_eV": 2.47, "band_gap_with_spin_orbit_eV": null}, "ground_state": {"method": "r²SCAN+rVV10", "program": "dft", "energy_above_hull_meV_per_atom": 0, "band_gap_eV": 0.0, "band_gap_with_spin_orbit_eV": 0.12, "magnetic_order": "ferromagnetic", "kind_of_order_is_decided_in_this_method": false}, "notes_on_the_results": {"notes": ["Both edges belong to the majority spin.", "HSE06's state is the lower of two that were found with the d or f orbitals filled differently, by 54 meV per atom.", "The structure was relaxed as a metal's, since r²SCAN+rVV10 leaves it no gap.", "The remaining notes are on the crystal's structure and ground state.", "The magnetic order is undecided, since the lowest states are too close to rank with confidence.", "The ground state's bands, in r²SCAN+rVV10, touch or overlap only slightly, and that functional can close a real gap."]}, "run_times": {"this_property": ["HSE06 single point with band energies, 2 runs (12 atoms, 45 k-points, bands at 8 k-points, spin-polarised): 6.5 to 71 min each on 16 vCPUs (AMD EPYC).", "PBEsol+U single point, 2 runs (12 atoms, 8 k-points, spin-polarised): 19 to 91 s each on 4 vCPUs.", "PBEsol+U search for the lowest filling of the orbitals (12 atoms, 8 k-points, spin-polarised, light settings): 4.7 min on 4 vCPUs (Intel Xeon).", "Together these used 21 vCPU-hours."]}}